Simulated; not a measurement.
{"formula": "CoSO4", "space_group": "I-4", "property": "refractive index and optical absorption", "method": {"name": "r²SCAN+U by independent particles, moved to HSE06's gap, without excitons, local fields, phonons or spin–orbit coupling", "program": "dft", "known_error": "We have no test on magnets, and in our tests on 54 other crystals with direct gaps over 1.2 eV, it missed the refractive index measured below the gap by 3% on average."}, "notes": ["In a magnet one shift for all transitions is crude, and those within an ion's own shell, which colour many such crystals, are missing.", "The onsets share the error of HSE06's gap. In our tests on 44 magnetic insulators of 3d metals, HSE06 missed the measured gap, mostly an edge of absorption, by 0.7 eV on average, and was usually too wide.", "The remaining notes are on the crystal's structure and ground state.", "In our tests on oxides, the gap in r²SCAN with a U missed measured ones by 0.5 eV on average, and was about as often too wide as too narrow.", "r²SCAN+U can choose the wrong magnetic order, or give one to a crystal that really has none."], "caution": "The crystal's structure or ground state is in some doubt; see the notes after the results.", "structure": {"cell": {"a": 5.012, "c": 7.322}, "sites": [["Co", "2a", 0, 0, 0], ["S", "2c", 0, 0.5, 0.25], ["O", "8g", 0.1457, 0.3041, 0.1363]], "relaxed_in": "r²SCAN+U (U = 2.3 eV on Co)", "starting_structure": "a calculated one from the Alexandria database"}, "values": {"refractive_index_at_long_wavelengths": 1.56, "electronic_permittivity": 2.42, "refractive_index_at_589_nm": 1.57, "birefringence_at_long_wavelengths": 0.006, "birefringence_at_589_nm": 0.006, "abbe_number": 55, "onset_of_direct_absorption_at_1_per_μm_eV": 5.34, "onset_above_band_gap_eV": 0.1, "onset_of_direct_absorption_at_10_per_μm_eV": 6.15, "direct_absorption_at_589_nm_per_μm": 0, "efficiency_of_an_ideal_solar_cell_0.5_μm_thick_by_direct_absorption_percent": 0.0}, "ground_state": {"method": "r²SCAN+U", "program": "dft", "energy_above_hull_meV_per_atom": 49, "magnetic_order": "antiferromagnetic"}, "notes_on_the_results": {"notes": ["Every transition is moved up by 1.20 eV, which makes the least direct gap 5.32 eV, as in HSE06. The band gap in HSE06 is 5.24 eV, and without phonons nothing is absorbed between the two.", "The transition across r²SCAN+U's least direct gap is weak: its Kane energy 2|p|²/m is 0.09 eV, as a mean over polarisations (0.13 across c and 0.00 along c). That is summed over the 2 transitions within about 0.03 eV of the lowest. No transition at that point up to 3.0 eV higher has a mean Kane energy of 1 eV.", "Some polarisation reaches 1 per μm at 5.33 eV, and at 5.49 eV all of them do, a spread of 0.17 eV. By axis, it is first reached at 5.33 eV across c and 5.49 eV along c.", "Up to 12 eV, the mean ε₂, smoothed by 0.1 eV, has peaks of 0.84 at 6.5 eV, 0.99 at 8.8 eV and 3.1 at 11.8 eV.", "The remaining notes are on the crystal's structure and ground state.", "The crystal's relaxation moved far from the starting structure.", "The crystal lies 49 meV per atom above another structure of this formula, one from the Materials Project in space group Cmcm."]}, "run_times": {"this_property": ["HSE06 single point (12 atoms, 32 k-points, spin-polarised): 17 s on 16 vCPUs (AMD EPYC).", "r²SCAN+U single point with independent-particle optics (12 atoms, 216 k-points, 96 bands, k·p interpolation between the k-points, spin-polarised): 2.4 min on 4 vCPUs (AMD EPYC).", "r²SCAN+U single point with independent-particle optics (12 atoms, 216 k-points, 1 k-point for the optics, 33 empty bands, spin-polarised): 62 s on 4 vCPUs (AMD EPYC).", "Together these used 18 vCPU-minutes."]}}